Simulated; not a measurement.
{"formula": "Na2CdSnS4", "space_group": "I-4", "property": "the gap in a hybrid whose share of exact exchange follows the crystal's screening", "method": {"name": "a dielectric-dependent hybrid, starting from the crystal as relaxed in r²SCAN+rVV10", "program": "dft", "run_in": "DD-r²SCANH with spin–orbit coupling", "in_general": "DD-r²SCANH is r²SCAN with a share 1/ε∞ of exact exchange at every range. Elements beyond Ni bring spin–orbit coupling, except beside some lanthanides. Zero-point motion, narrowing wide gaps by up to 1 eV, is omitted. Allowing for both, over 39 solids (Riemelmoser et al., 2026, Nat. Commun. 17, 8323) its mean error was 0.1 eV for gaps under 4.5 eV and 0.4 above. HSE06 rivals it only below 2 eV. The DFT code gives the permittivity and the levels, and our own scripts find the band edges among them.", "caveats": ["This hybrid has no fitted number, but its authors chose r²SCAN as its base by agreement with measured band gaps, and this crystal may have been among those compared."]}, "structure": {"cell": {"a": 6.538, "c": 9.685}, "sites": [["Na", "2a", 0, 0, 0], ["Na", "2c", 0, 0.5, 0.25], ["Cd", "2b", 0, 0, 0.5], ["Sn", "2d", 0, 0.5, 0.75], ["S", "8g", 0.2122, 0.2657, 0.6243]], "relaxed_in": "r²SCAN+rVV10", "starting_structure": "a calculated one from the Materials Project"}, "values": {"band_gap_by_DD-r²SCANH_in_eV": 3.83, "excess_of_the_least_direct_gap_over_the_band_gap_by_DD-r²SCANH_in_eV": 0, "electronic_permittivity_by_r²SCAN": 4.24}, "notes_on_the_results": {"notes": ["The DFT code calculated the crystal as relaxed in r²SCAN+rVV10, with no atom moved, in the dielectric-dependent hybrid DD-r²SCANH, which here is r²SCAN with 23.6% exact exchange at every range.", "That share is the inverse of the electronic permittivity, which by perturbation theory in r²SCAN is 4.24, the mean of the principal values 4.23, 4.24 and 4.24.", "Band gap in DD-r²SCANH, with spin–orbit coupling: 3.83 eV, direct, at Γ. Without the coupling the band gap is the same."]}, "run_times": {"this_calculation": ["r²SCAN DFPT permittivity and Born charges with their ground state (8 atoms, 4×4×4 k-mesh, further k-points of its own for the field's response): 19 s on 16 vCPUs (AMD EPYC).", "r²SCAN-based global hybrid single point with band energies (8 atoms, 48 k-points, bands at 3 k-points): 1.9 min on 16 vCPUs (AMD EPYC).", "r²SCAN+SOC single point with band energies (8 atoms, 3×3×3 k-mesh, with a search for the band edges over many further k-points): 8 s on 16 vCPUs (AMD EPYC).", "r²SCAN-based global hybrid+SOC single point (8 atoms, 48 k-points): 5.1 min on 16 vCPUs (Intel Xeon).", "Together these used 2.0 vCPU-hours."]}}